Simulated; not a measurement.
{"formula": "LiPdCd", "space_group": "P3m1", "property": "electric field gradients and quadrupole couplings", "method": {"name": "r²SCAN", "program": "our DFT code", "known_error": "In our tests on 74 crystals, 83 quadrupole couplings of various elements lay typically 10% from the measured ones, and within 25% four times in five, though small ones can be far off."}, "notes": ["The gradients are for atoms at rest. Vzz is the tensor's principal value of largest size. A coupling is the size of eQVzz/h, for the isotope's tabulated quadrupole moment Q (Stone, IAEA, INDC(NDS)-0833, 2021).", "The gradient at Pd is what is left of large parts that cancel. In our repeats of gradients over 0.3 × 10²¹ V/m² that passed our other checks, our DFT code's and VASP's sizes differed by over a quarter at 3 of 36 sites of Pd and 12 of 55 of Pt."], "caution": "Some of these results are doubtful; see the notes after them.", "structure": {"cell": {"a": 4.371, "c": 2.87}, "sites": [["Li", "1a", 0, 0, 0], ["Pd", "1b", "1/3", "2/3", 0.146], ["Cd", "1c", "2/3", "1/3", 0.5988]], "relaxed_in": "r²SCAN", "starting_structure": "a calculated one from the Alexandria database"}, "values": {"sites": {"Li": {"Vzz_1e21_V_per_m2": 0.12, "asymmetry": 0.0, "Vzz_axis": "along c", "isotope": "7Li", "quadrupole_coupling_size_MHz": 0.113, "highest_NQR_line_MHz": 0.056}, "Pd": {"Vzz_1e21_V_per_m2": -7.9, "asymmetry": 0.0, "isotope": "105Pd", "quadrupole_coupling_size_MHz": 126, "highest_NQR_line_MHz": 37.8}, "Cd": {"Vzz_1e21_V_per_m2": 1.35, "asymmetry": 0.0}}}, "ground_state": {"method": "r²SCAN", "program": "our DFT code", "energy_above_hull_meV_per_atom": 6, "magnetic_order": "none"}, "notes_on_the_results": {"notes": ["At Pd and Cd, a coarser mesh of k-points may change the gradient by up to a quarter, or by 0.04 × 10²¹ V/m² where it is small."]}, "run_times": {"this_property": ["Our DFT code, r²SCAN single point with electric field gradients (3 atoms, 24,696 k-points): 22 s on 16 vCPUs (Intel Xeon).", "Our DFT code, r²SCAN single point with electric field gradients (3 atoms, 9,000 k-points): 51 s on 4 vCPUs (Intel Xeon).", "Together these used 9.3 vCPU-minutes."]}}